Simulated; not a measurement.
{"formula": "CdNiF6", "space_group": "R-3", "property": "spin–orbit splittings at the band edges", "method": {"name": "r²SCAN with spin–orbit coupling", "program": "dft", "known_error": "In our tests on 11 semiconductors with no atom heavier than tellurium, r²SCAN's split-off energies were typically 5% under the measured ones (in Carrier and Wei, arXiv:cond-mat/0403409), while its gaps are usually too narrow, and its spin splittings have had only one test against measurement (Sakano et al., arXiv:1205.3005)."}, "notes": ["The bands, and so the gap, were made self-consistent with spin–orbit coupling, with no atom moved.", "The crystal has an inversion, which with time reversal keeps every level twofold, so no band's spins are split.", "Coordinates of k are in the reciprocal axes of the conventional cell.", "The remaining notes are on the crystal's structure and ground state.", "In a compound of low-spin Fe, Co or Ni without moments, the gap in r²SCAN+U can be too wide as well as too narrow."], "structure": {"cell": {"a": 4.962, "c": 13.792}, "sites": [["Cd", "3a", 0, 0, 0], ["Ni", "3b", 0, 0, 0.5], ["F", "18f", 0.0193, 0.3009, 0.4253]], "relaxed_in": "r²SCAN+U (U = 2.4 eV on Ni)", "starting_structure": "a calculated one, made by putting other elements into a structure from the Materials Project or the Crystallography Open Database and relaxing it with the learned potential PET-OMat"}, "values": {"r²SCAN_gap_without_the_coupling_eV": 2.15, "r²SCAN_gap_with_the_coupling_eV": 2.15, "valence_top_at": "zone-boundary point k = (0, 0.5, 1)", "conduction_bottom_at": "near k = (0.08, 0.35, 0.92)", "valence_spin_splitting_meV": 0, "valence_spin_splitting_coefficient_α_eV_Å": 0, "conduction_spin_splitting_meV": 0, "conduction_spin_splitting_coefficient_α_eV_Å": 0}, "ground_state": {"method": "r²SCAN+U", "program": "dft", "energy_above_hull_meV_per_atom": 0, "magnetic_order": "none"}, "notes_on_the_results": {"notes": ["Without the coupling, neither edge is a threefold level that lies clear of the other bands, so no split-off energy is given."]}, "run_times": {"this_property": ["r²SCAN single point, 2 runs (8 atoms): 8 s (98 k-points) and 13 s (432 k-points) on 4 vCPUs (Intel Xeon).", "r²SCAN single point with band energies, 3 runs (8 atoms, 98 k-points): from 7 s (bands at 38 k-points) to 18 s (bands at 139 k-points) on 4 vCPUs (Intel Xeon), summing to 37 s.", "r²SCAN+SOC single point with band energies (8 atoms, 98 k-points, with a search for the band edges over many further k-points): 12 s on 16 vCPUs (Intel Xeon).", "Together these used 7.1 vCPU-minutes."]}}